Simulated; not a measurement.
{"formula": "Ti2Fe2RhIrGa2", "space_group": "P-4m2", "property": "plasma frequency and Fermi velocity", "method": {"name": "r²SCAN", "program": "The DFT code and BoltzTraP2 26.3.1", "known_error": "In our tests on 28 metals, its plasma frequencies missed the measured ones by 13% in the median and were mostly too high, most of all in the magnets Fe and FeSn, at 1.7 and 2.6 times the measured."}, "notes": ["BoltzTraP2 interpolated the bands from 8918 irreducible k-points. The sums over the Fermi surface are at 300 K, without spin–orbit coupling. The plasma frequency is Drude's, unscreened. All electrons are taken to have one mean free path λ, which isn't calculated. Correlations that make electrons heavier are left out.", "These are the figures of the magnetic order that is given, and can change much with that order.", "The remaining notes are on the crystal's structure and ground state.", "r²SCAN puts the magnetic metals Cr, Fe and Co too low in energy beside many of their compounds, so one that has been made can seem unstable, most of all where that element is among its competing phases."], "caution": "Some of these results are doubtful; see the notes after them.", "values": {"plasma_frequency_eV": 0.38, "rms_fermi_velocity_1e5_m_per_s": 2.04, "resistivity_times_mean_free_path_1e-16_ohm_m2": 803, "lowest_plasma_frequency_eV": 0.37, "highest_plasma_frequency_eV": 0.38, "resistivity_times_mean_free_path_along_best_axis_1e-16_ohm_m2": 772, "resistivity_times_mean_free_path_along_worst_axis_1e-16_ohm_m2": 873}, "structure": {"cell": {"a": 4.205, "c": 5.947}, "sites": [["Ti", "2g", 0, 0.5, 0.2492], ["Fe", "1a", 0, 0, 0], ["Fe", "1c", 0.5, 0.5, 0.5], ["Rh", "1b", 0.5, 0.5, 0], ["Ir", "1d", 0, 0, 0.5], ["Ga", "2g", 0, 0.5, 0.7525]], "relaxed_in": "r²SCAN", "starting_structure": "a calculated one from the Open Quantum Materials Database"}, "ground_state": {"method": "r²SCAN", "program": "dft", "energy_above_hull_meV_per_atom": 50, "magnetic_order": "antiferromagnetic"}, "notes_on_the_results": {"notes": ["The plasma frequency is 0.38 eV in the ab plane and 0.37 along c, with a root mean square of 0.38. On their own k-mesh, these sums have 0.017 states per eV and atom at the Fermi level.", "The resistivity times λ is 772 × 10⁻¹⁶ Ω m² in the ab plane and 873 along c, with a harmonic mean of 803.", "In this method it has few carriers, whose number rests on a slight overlap of the bands, so these figures are only rough.", "The remaining notes are on the crystal's structure and ground state.", "Only some starts reach its moments, and DFT often gives such a metal moments that the real one lacks, so this one's may not be real."]}, "run_times": {"this_property": ["r²SCAN single point with band energies, 37 runs (16 atoms, 432 k-points, spin-polarised): from 81 s (bands at 72 k-points) to 4.0 min (bands at 435 k-points) on 16 vCPUs, summing to 93 min.", "BoltzTraP2, band interpolation and Boltzmann transport, 5 runs (16 atoms, 12 bands): from 3 s (72 irreducible k-points) to 86 s (3,048 irreducible k-points) on 4 vCPUs (AMD EPYC), summing to 1.9 min.", "BoltzTraP2, band interpolation and Boltzmann transport (16 atoms, 12 bands, 8,918 irreducible k-points): 5.1 min on 32 vCPUs (AMD EPYC).", "Together these used 28 vCPU-hours."]}}